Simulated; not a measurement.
{"formula": "ZrO2", "space_group": "P4_2/nmc", "property": "the electronic and static permittivities, Born charges and optical vibrations at Γ", "method": {"name": "the dielectric response, starting from the crystal as relaxed in BLYP", "program": "our DFT code", "run_in": "BLYP", "as_run": ["Our DFT code calculated the response to a field and the vibrations at Γ by perturbation theory in BLYP, for the relaxed crystal."], "by_quantity": ["birefringence: BLYP, of the electrons alone, at long wavelengths; in size", "refractive index: BLYP, of the electrons alone, at long wavelengths"], "in_general": "Perturbation theory gives the electronic permittivity and, except in most magnets, the Born charges. Where it can't take the ground state's functional, another stands in. Harmonic vibrations give the ions' part. Against measurements, r²SCAN's electronic permittivity was typically 5% off (HSE06's 2%), at worst 31% high or 66% low, and the top frequency 3%. Across 120 crystals, r²SCAN's static permittivity was typically 4% off below 20, and 21% above. Our DFT code gives the electrons' response and force constants. A repeat uses VASP. Our own scripts take slopes where runs give only forces or Berry phases, impose symmetry and sum rules, find the modes, and apply Gonze and Lee's formulas."}, "notes": ["Our DFT code calculated the response to a field and the vibrations at Γ by perturbation theory in BLYP, for the relaxed crystal."], "caution": "Some of these results are doubtful; see the notes after them.", "structure": {"origin_choice": 2, "cell": {"a": 3.655, "c": 5.378}, "sites": [["Zr", "2a", 0.75, 0.25, 0.75], ["O", "4d", 0.25, 0.25, 0.0634]], "relaxed_in": "BLYP", "starting_structure": "a calculated one from the Materials Project"}, "values": {"electronic_permittivity": 5.35, "static_permittivity": null, "refractive_index": 2.314, "birefringence": 0.179, "lowest_optical_vibration_at_Γ_in_cm⁻¹": 43, "highest_vibration_at_Γ_without_the_longitudinal_shift_in_cm⁻¹": 607, "highest_vibration_at_Γ_with_the_longitudinal_shift_in_cm⁻¹": 719}, "notes_on_the_results": {"notes": ["Electronic permittivity ε∞, with the ions held: 5.63 in the plane of a and b and 4.81 along c, with a mean of 5.35. Well below the gap and above the vibrations, the mean gives a refractive index of 2.314, and the birefringence is 0.179, with the lower index for a field along c.", "Born charges in e, as means over directions: Zr +5.43 (principal values +4.68, +5.81 and +5.81), O −2.72 (principal values −3.86, −2.34 and −1.94).", "The static permittivity is too unsure to count as a result. It rests on a polar vibration so soft, at 43 cm⁻¹, that a small error in the forces would change it by more than a fifth. As calculated, the static permittivity would be 317 in the plane of a and b and 17.8 along c, with a mean of 217. The polar vibrations' mean frequency, weighted by what each adds and taken over inverse squares, is only roughly 44 cm⁻¹.", "Optical vibrations at Γ, without the longitudinal shift, in cm⁻¹: 43* (×2), 117 (×2), 260, 311, 312*, 397 (×2), 418* (×2), 563, 596, 607 (×2). Those marked * are infrared-active. The lowest one's kinetic energy is 86% O and 14% Zr, and the highest one's 98% O. With the field that a long polar wave brings, the highest frequency in any direction is 719 cm⁻¹, and that vibration's kinetic energy is 79% O and 21% Zr."], "on_the_method": {"caveats": ["The static permittivity is too unsure to count as a result. It rests on a polar vibration so soft, at 43 cm⁻¹, that a small error in the forces would change it by more than a fifth."]}}, "run_times": {"this_calculation": ["Our DFT code, BLYP DFPT Γ-point phonons, permittivity and Born charges with their ground state (6 atoms, 150 k-points, 600-point k-mesh for the field's response in a reduced basis): 34 s on 4 vCPUs (AMD EPYC)."]}}